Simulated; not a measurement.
{"material": "amorphous Si₆₁B₃₃H₆ at 2.066 g/cm³", "family": "covalent amorphous films", "design": {"base": "Si", "second": "H", "second_percent": 6, "third": "B", "third_percent": 33, "fourth": null, "fourth_percent": 0, "packing": 89}, "nominal_atomic_percent": {"B": 33.0, "H": 6.0, "Si": 61.0}, "method": "One cell of this glass, which learned potentials quenched from the melt and DFT then relaxed. One cell's values scatter about the glass's. Springs hindered gas molecules from forming while it was hot, and where there is Si they also hinder any O from bonding to C or H. The density is an input. So fast a quench leaves far more dangling bonds than a real film has, and the composition may really crystallise or unmix. VASP then calculated the cells in r²SCAN+rVV10 at one k-point, without spin. A cell counts as relaxed if no force is over 0.15 eV/Å. A learned potential proposes how the ions follow a strain or a field, and directions in which it slides are pinned. That can leave one cell's modulus a fifth too high. The moduli are Voigt's averages, an upper bound. Neighbours are counted within 0.4 Å of the sum of their covalent radii but not across four-membered rings, and their means are over the atoms other than hydrogen. The mean bond length averages each kind of bond's median, and leaves out bonds to hydrogen. The formation energy is from the elements' crystals and molecules, whose runs had their own cutoff and k-meshes, with no correction. The electrons' responses are plain r²SCAN's. The spectrum is of independent electrons on a finer mesh, with the empty bands raised by HSE06's shift. The index is at 633 nm, from ε∞ in a finite field, with that spectrum's dispersion. A defect's absorption can pull a cell's index below √ε∞.", "check_against_measurements": {"summary": "Against measurements on deposited films, at their measured densities, this method's mean error, and its root-mean-square error in a change, were: Young's modulus 15% high and 31% (9 cases, and 4 with no value); index 31% high and 76% (10 cases, and 7 with no value); dielectric constant κ 4% low and 23% (13 cases, and 1 with no value). Over amorphous materials of all sorts, they were 1% high and 2% for 50 bond lengths, and 1% high and 13% for 53 coordination numbers. The index did no better than predicting no change. No formation energy or thermal conductivity was compared.", "properties": {"Young's modulus": {"bar": "missed, with an error in a change of 31%, against a bar of 22% and 143% for predicting no change", "least_change_taken_as_resolved": "37%"}, "dielectric constant κ": {"bar": "missed, with an error in a change of 23%, against a bar of 15% and 40% for predicting no change", "least_change_taken_as_resolved": "27%"}, "mean bond length": {"bar": "missed, with an error in a change of 2.7% among films, against a bar of 2% and 22% for predicting no change", "least_change_taken_as_resolved": "4%"}, "mean coordination number": {"bar": "missed, with an error in a change of 13% (15% among films), against a bar of 10% and 69% for predicting no change", "least_change_taken_as_resolved": "17%"}}, "failed": {"refractive index": "an error in a change of 76%, against a bar of 3.5% and 18% for predicting no change"}}, "atoms_in_the_cell": {"B": 34, "H": 6, "Si": 63}, "density_g_per_cm3": 2.066, "youngs_modulus_gpa": 113.93, "mean_coordination": 4.433, "mean_bond_length_angstrom": 2.135, "formation_energy_ev_per_atom": 0.305, "pressure_gpa": -3.523, "bulk_modulus_gpa": 66.568, "shear_modulus_gpa": 46.894, "hse06_gap_between_levels_at_gamma_ev": 0.653, "failures": ["It gave no response to a field. The electrons didn't reach self-consistency."], "structure_from_the_learned_potential": {"cubic_cell_side_angstrom": 11.987, "positions_angstrom": {"B": [[8.809, 8.495, 5.206], [10.259, 8.259, 8.325], [1.176, 11.974, 7.448], [11.144, 9.375, 0.593], [9.104, 11.564, 6.413], [8.313, 11.544, 11.456], [10.285, 0.752, 6.986], [3.081, 1.508, 4.259], [11.903, 7.987, 7.547], [5.864, 7.446, 7.286], [6.418, 4.2, 9.011], [1.3, 8.8, 8.286], [10.314, 6.767, 3.43], [10.358, 7.562, 4.945], [10.081, 9.275, 9.725], [11.041, 6.758, 8.683], [3.903, 5.554, 8.048], [6.43, 5.95, 6.544], [4.71, 4.558, 9.214], [4.395, 7.239, 8.156], [7.267, 4.997, 7.745], [6.026, 7.169, 9.187], [7.334, 6.764, 7.866], [10.726, 8.691, 11.174], [11.555, 11.836, 7.905], [11.227, 3.352, 8.999], [5.419, 4.612, 7.42], [4.359, 6.302, 9.607], [5.848, 5.491, 10.152], [8.826, 7.0, 4.314], [11.79, 7.465, 5.893], [10.251, 7.581, 9.975], [7.382, 5.761, 9.324], [4.719, 6.249, 6.717]], "H": [[3.813, 0.915, 3.508], [5.189, 3.633, 6.771], [7.264, 11.717, 0.039], [3.516, 1.777, 5.351], [4.072, 3.66, 9.666], [5.981, 8.493, 6.738]], "Si": [[1.747, 10.85, 5.805], [6.402, 8.295, 0.567], [0.25, 9.204, 4.733], [3.914, 6.593, 4.918], [9.154, 2.943, 0.11], [10.288, 11.576, 2.855], [4.415, 10.229, 9.874], [8.294, 10.213, 9.979], [1.013, 6.919, 9.087], [7.822, 10.512, 7.659], [11.357, 1.654, 5.364], [0.839, 2.416, 1.559], [5.589, 11.32, 6.937], [3.007, 9.367, 11.73], [11.117, 4.985, 3.046], [6.909, 2.107, 9.002], [8.586, 8.267, 7.212], [1.26, 3.227, 9.242], [6.572, 3.901, 3.565], [7.679, 5.481, 4.994], [7.555, 1.906, 4.646], [10.746, 4.924, 7.804], [11.472, 8.358, 2.405], [0.522, 5.45, 6.23], [2.278, 3.145, 3.453], [2.042, 5.707, 0.451], [10.571, 1.467, 9.02], [1.552, 7.004, 4.602], [9.517, 10.654, 0.826], [4.822, 0.499, 8.858], [8.84, 7.439, 2.332], [6.347, 8.87, 10.267], [4.843, 8.658, 4.106], [0.547, 0.076, 2.052], [8.419, 1.903, 6.956], [4.206, 4.714, 3.465], [0.325, 3.763, 4.681], [10.554, 2.993, 1.976], [3.912, 9.967, 5.96], [0.835, 6.432, 2.358], [3.304, 8.963, 8.067], [7.333, 3.962, 1.257], [2.743, 7.169, 10.747], [8.672, 1.249, 10.488], [9.694, 1.674, 3.689], [8.806, 4.249, 6.693], [2.358, 1.097, 8.689], [11.634, 9.938, 8.588], [9.059, 6.081, 10.523], [7.941, 6.27, 0.604], [1.301, 0.561, 4.284], [0.813, 10.524, 0.143], [4.1, 5.95, 1.486], [10.609, 4.253, 10.761], [0.916, 3.816, 11.575], [5.81, 5.202, 0.121], [1.998, 5.095, 8.0], [9.937, 10.245, 4.933], [7.25, 11.657, 5.299], [7.864, 9.477, 1.969], [0.582, 0.005, 9.948], [4.305, 8.355, 1.663], [7.217, 9.461, 4.227]]}}, "structure_relaxed_by_dft": {"cubic_cell_side_angstrom": 11.987, "positions_angstrom": {"B": [[8.84, 8.568, 5.249], [10.252, 8.301, 8.301], [1.239, 0.083, 7.472], [11.174, 9.318, 0.626], [8.999, 11.634, 6.434], [8.341, 11.521, 11.496], [10.319, 0.731, 6.949], [3.086, 1.332, 4.252], [11.929, 8.02, 7.563], [5.87, 7.436, 7.282], [6.439, 4.191, 9.022], [1.322, 8.782, 8.365], [10.332, 6.782, 3.439], [10.381, 7.612, 4.952], [10.079, 9.257, 9.727], [10.993, 6.759, 8.633], [3.901, 5.546, 8.059], [6.431, 5.951, 6.546], [4.72, 4.562, 9.233], [4.396, 7.244, 8.145], [7.281, 4.968, 7.722], [6.039, 7.15, 9.172], [7.36, 6.762, 7.85], [10.702, 8.821, 11.177], [11.602, 11.899, 7.958], [11.247, 3.341, 8.981], [5.417, 4.607, 7.435], [4.37, 6.303, 9.6], [5.872, 5.512, 10.145], [8.839, 7.063, 4.342], [11.82, 7.482, 5.898], [10.208, 7.591, 9.918], [7.402, 5.748, 9.312], [4.728, 6.235, 6.723]], "H": [[3.769, 0.713, 3.472], [5.181, 3.629, 6.778], [7.267, 11.666, 0.062], [3.54, 1.588, 5.343], [4.085, 3.675, 9.728], [5.975, 8.478, 6.705]], "Si": [[1.877, 11.09, 5.782], [6.379, 8.206, 0.555], [0.138, 9.307, 4.646], [3.919, 6.565, 4.936], [9.155, 2.953, 0.086], [10.262, 11.58, 2.843], [4.418, 10.223, 9.913], [8.259, 10.198, 10.018], [0.954, 6.884, 9.13], [7.804, 10.524, 7.734], [11.323, 1.698, 5.336], [0.826, 2.438, 1.527], [5.623, 11.343, 6.969], [3.029, 9.366, 11.771], [11.146, 5.001, 3.035], [6.916, 2.081, 9.087], [8.566, 8.32, 7.228], [1.257, 3.229, 9.277], [6.554, 3.989, 3.516], [7.648, 5.547, 4.96], [7.546, 1.99, 4.478], [10.738, 4.863, 7.746], [11.455, 8.36, 2.429], [0.509, 5.445, 6.244], [2.267, 3.039, 3.453], [2.001, 5.753, 0.463], [10.503, 1.514, 8.949], [1.571, 7.003, 4.626], [9.489, 10.605, 0.855], [4.849, 0.483, 8.916], [8.91, 7.416, 2.283], [6.341, 8.833, 10.273], [4.856, 8.638, 4.14], [0.494, 0.113, 1.95], [8.399, 1.724, 7.038], [4.178, 4.664, 3.485], [0.358, 3.777, 4.674], [10.558, 3.044, 1.943], [3.931, 9.987, 5.988], [0.846, 6.467, 2.397], [3.318, 8.968, 8.087], [7.303, 3.963, 1.205], [2.778, 7.176, 10.756], [8.691, 1.225, 10.533], [9.709, 1.707, 3.621], [8.761, 4.166, 6.596], [2.427, 1.101, 8.754], [11.642, 9.946, 8.598], [9.084, 6.036, 10.511], [8.01, 6.203, 0.605], [1.145, 0.574, 4.176], [0.837, 10.487, 0.146], [4.05, 5.948, 1.513], [10.618, 4.227, 10.738], [0.898, 3.863, 11.577], [5.801, 5.308, 0.13], [1.999, 5.079, 8.01], [9.918, 10.342, 4.976], [7.182, 11.817, 5.284], [7.834, 9.39, 1.965], [0.684, 11.842, 9.892], [4.291, 8.345, 1.697], [7.236, 9.444, 4.242]]}}, "run_times": ["melt and quenches on learned NEPs in LAMMPS, and an anneal on PET-MAD-S 1.6, 6 runs (103 to 106 atoms): 4,582 to 8,943 s each on 4 vCPUs (AMD EPYC).", "r²SCAN+rVV10 relaxation in VASP, 6 runs (103 to 106 atoms): 464 to 913 s each on 16 vCPUs (AMD EPYC, Intel Xeon).", "r²SCAN response to a field in VASP, 2 runs (103 atoms): 1,219 to 1,309 s each on 16 vCPUs (AMD EPYC).", "r²SCAN+rVV10 force constants in VASP, 2 runs (103 atoms): 355 to 421 s each on 16 vCPUs (AMD EPYC).", "r²SCAN+rVV10 elastic constants in VASP, 6 runs (103 to 106 atoms): 536 to 1,253 s each on 16 vCPUs (AMD EPYC, Intel Xeon).", "HSE06 levels in VASP, 4 runs (103 to 106 atoms): 74 to 94 s each on 16 vCPUs (AMD EPYC).", "r²SCAN optical spectrum in VASP, 4 runs (103 to 106 atoms): 361 to 563 s each on 16 vCPUs (AMD EPYC, Intel Xeon).", "r²SCAN response to a field in VASP, with no result, 2 runs: 129 to 2,257 s each on 16 vCPUs (Intel Xeon)."]}